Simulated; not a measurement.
{"formula": "KAgSe", "space_group": "P4/nmm", "property": "surface energy and band edges", "of": {"face": "(1 1 0)", "termination": "half a plane of Ag, with KSe at 1.58 Å beneath it as cut"}, "method": {"name": "r²SCAN+rVV10 on a slab, with HSE06 for the band edges that are marked so", "program": "dft", "known_error": "In our tests on ten faces, ionisation energies were on average 0.4 eV off in HSE06 and 0.8 in r²SCAN, and up to 1.1 and 1.7 too low (MgO), and seven faces' affinities 0.3 and 0.4 eV off on average, and up to 0.9 and 1.2; the surface energy is untested."}, "notes": ["The cut leaves half of one plane on each side, and a face that ends in a whole plane can have very different values.", "The cut breaks 8.3 Ag–Se (2.79 Å) and 8.3 K–Se (3.29 Å) bonds per nm², besides 8.3 K–Ag (3.43 Å) and 6.2 Ag–Ag (3.16 Å) contacts, for the two new faces together.", "The slab is bare and stoichiometric. A learned potential (PET-OMat) chose its cut and starting positions, from which r²SCAN+rVV10 relaxed it, with its middle held. A reconstruction may have been missed.", "The remaining notes are on the crystal's structure and ground state.", "A real form can lie above another if it is made at high pressure or temperature. DFT can also misrank two forms, as r²SCAN puts rutile above anatase, and hcp Co above bcc.", "r²SCAN+rVV10 puts Cu's and Ag's filled d levels too high, so such a compound's gap is typically 0.6 to 1.1 eV too narrow, and can close."], "caution": "Some of these results are doubtful; see the notes after them.", "structure": {"origin_choice": 2, "cell": {"a": 4.463, "c": 7.643}, "sites": [["K", "2c", 0.25, 0.25, 0.34], ["Ag", "2a", 0.75, 0.25, 0], ["Se", "2c", 0.25, 0.25, 0.7808]], "relaxed_in": "r²SCAN+rVV10", "starting_structure": "a measured one from the Crystallography Open Database", "slab": {"atoms": 84, "thickness_A": 22.1, "surface_cell": {"a": 7.64, "b": 12.62, "gamma": 90.0}}}, "values": {"surface_energy_J_per_m2": 0.44, "ionisation_energy_eV": 4.06, "electron_affinity_eV": 3.15, "ionisation_energy_hse06_eV": 4.35, "electron_affinity_hse06_eV": 2.92, "gap_at_face_eV": 0.91, "tensile_surface_stress_averaged_over_directions_N_per_m": -0.2, "outer_atoms_move_out_from_slab_middle_A": {"Ag": -0.84}}, "ground_state": {"method": "r²SCAN+rVV10", "program": "dft", "energy_above_hull_meV_per_atom": 8, "magnetic_order": "none"}, "notes_on_the_results": {"notes": ["Relaxing moves K atoms by up to 1.4 Å, so the values are of a face that has rearranged, and may no longer end as it was cut.", "The remaining notes are on the crystal's structure and ground state.", "The crystal lies 8 meV per atom above another structure of this formula, one built by analogy with a form of KCuSe, in space group P6_3/mmc."]}, "run_times": {"this_property": ["The learned potential PET-OMat, first guess at the structure, which DFT may not use (6 atoms): 11 s on 4 vCPUs (Intel Xeon).", "The learned potential PET-OMat, screening and relaxations of candidate slabs, 3 runs (at most 128 atoms): from 57 s (1 face) to 4.0 min (12 faces) on 16 vCPUs, summing to 6.8 min.", "r²SCAN+rVV10 relaxation in a fixed cell (12 atoms, 25 k-points, cell with vacuum, 4 steps): 17 s on 4 vCPUs (AMD EPYC).", "r²SCAN+rVV10 relaxation in a fixed cell, 7 runs (cell with vacuum): from 10 s (18 atoms, 25 k-points, 2 steps) to 95 s (84 atoms, 6 k-points, 6 steps) on 16 vCPUs (AMD EPYC), summing to 5.3 min.", "r²SCAN+rVV10 single point, 8 runs: from 9 s (6 atoms, 245 k-points) to 27 s (12 atoms, 132 k-points) on 4 vCPUs (AMD EPYC), summing to 2.4 min.", "r²SCAN+rVV10 single point, 8 runs (cell with vacuum): from 10 s (18 atoms, 28 k-points) to 85 s (84 atoms, 12 k-points) on 16 vCPUs (AMD EPYC), summing to 5.2 min.", "r²SCAN+rVV10 single point with band energies, 4 runs (cell with vacuum): from 17 s (18 atoms, 49 k-points, bands at 23 k-points) to 3.9 min (84 atoms, 12 k-points, bands at 17 k-points) on 16 vCPUs (AMD EPYC), summing to 8.2 min.", "r²SCAN+rVV10 single point with band energies, 2 runs (6 atoms, bands at 1 k-point): 8 s (108 k-points) and 8 s (128 k-points) on 4 vCPUs (AMD EPYC).", "HSE06 single point, 5 runs: from 8 s (6 atoms, 108 k-points) to 6.6 min (60 atoms, 6 k-points, cell with vacuum) on 16 vCPUs (AMD EPYC), summing to 10 min.", "Together these used 9.7 vCPU-hours.", "These runs were for 4 cuts of its faces together."]}}